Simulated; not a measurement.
{"formula": "ZnGa2S4", "space_group": "I-4", "property": "relaxed structure and ground state", "method": {"name": "vdW-DF3-opt2", "program": "VASP 6.6.1", "in_general": "The crystal is relaxed with density functional theory in VASP, a plane-wave PAW code, using vdW-DF3-opt2, a nonlocal van der Waals functional, with spin. DFT starts from a learned potential's guess (PET-MAD or PET-OMat) where that lies near the starting structure, and from the starting structure too where the guess goes far. A few collinear magnetic orders are tried wherever a moment survives, and the relaxation keeps the starting symmetry unless such an order lowers it. All this is at 0 K, for perfectly ordered crystals, without zero-point energy, spin–orbit coupling or a Hubbard U. VASP gives the energies, forces and stresses, and our own optimiser moves the atoms and the cell, with the stress corrected for the finite cutoff."}, "values": {"volume_Å3_per_atom": 20.73, "density_g_per_cm3": 3.81, "formation_energy_eV_per_atom": -0.778, "band_gap_eV": 2.22, "least_direct_gap_eV": 2.22, "magnetic_order": "none"}, "structure": {"cell": {"a": 5.284, "c": 10.392}, "sites": [["Zn", "2a", 0, 0, 0], ["Ga", "2b", 0, 0, 0.5], ["Ga", "2c", 0, 0.5, 0.25], ["S", "8g", 0.2351, 0.258, 0.6327]], "relaxed_in": "vdW-DF3-opt2", "starting_structure": "a calculated one from the Materials Project", "before_relaxation": {"space_group": "I-4", "cell": {"a": 5.309, "c": 10.415}, "sites": [["Zn", "2a", 0, 0, 0], ["Ga", "2b", 0, 0, 0.5], ["Ga", "2c", 0, 0.5, 0.25], ["S", "8g", 0.2409, 0.2506, 0.6301]]}}, "notes_on_the_results": {"notes": ["Relaxed ZnGa₂S₄: space group I-4, 7 atoms in the primitive cell, 20.73 Å³ per atom, 3.81 g/cm³", "Neighbours: Zn has 4 S at 2.34 Å [ZnS₄ tetrahedron]. Ga1 has 4 S at 2.30 Å [GaS₄ tetrahedron]. Ga2 has 4 S at 2.30 Å [GaS₄ tetrahedron, angles 106 to 116°]. S has 2 Ga at 2.30 Å and 1 Zn at 2.34 Å. The shortest Zn–Ga distance is 3.71 Å and Ga–Ga 3.71 Å.", "Formation energy: −0.778 eV per atom, from hcp Zn (space group P6_3/mmc), α-Ga (space group Cmce) and orthorhombic S₈ (space group Fddd).", "Magnetism: no moments survive from a start with parallel spins.", "Band gap (vdW-DF3-opt2): 2.22 eV, direct, at Γ."]}, "run_times": {"this_calculation": ["VASP, vdW-DF3-opt2 single point, 2 runs (7 atoms): 33 s (128 k-points) and 87 s (32 k-points, spin-polarised, light settings) on 16 vCPUs.", "The learned potential PET-OMat, finite-difference Hessian to precondition DFT's relaxation (7 atoms): 14 s on 4 vCPUs (AMD EPYC).", "VASP, vdW-DF3-opt2 relaxation (7 atoms, 32 k-points, 3 steps): 48 s on 16 vCPUs (AMD EPYC).", "VASP, vdW-DF3-opt2 single point with band energies (7 atoms, 75 k-points, bands at 108 k-points): 62 s on 16 vCPUs (AMD EPYC).", "Together these used 62 vCPU-minutes."]}}